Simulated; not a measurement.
{"formula": "Sc5AgZn4", "space_group": "P4/mmm", "property": "plasma frequency and Fermi velocity", "method": {"name": "r²SCAN", "program": "The DFT code and BoltzTraP2 26.3.1", "known_error": "In our tests on 28 metals, its plasma frequencies missed the measured ones by 13% in the median and were mostly too high, most of all in the magnets Fe and FeSn, at 1.7 and 2.6 times the measured."}, "notes": ["BoltzTraP2 interpolated the bands from 720 irreducible k-points. The sums over the Fermi surface are at 300 K, without spin–orbit coupling. The plasma frequency is Drude's, unscreened. All electrons are taken to have one mean free path λ, which isn't calculated. Correlations that make electrons heavier are left out."], "structure": {"cell": {"a": 3.346, "c": 16.751}, "sites": [["Sc", "1a", 0, 0, 0], ["Sc", "2g", 0, 0, 0.1977], ["Sc", "2g", 0, 0, 0.3949], ["Ag", "1d", 0.5, 0.5, 0.5], ["Zn", "2h", 0.5, 0.5, 0.0996], ["Zn", "2h", 0.5, 0.5, 0.2953]], "relaxed_in": "r²SCAN", "starting_structure": "a calculated one from the Alexandria database"}, "values": {"plasma_frequency_eV": 4.08, "rms_fermi_velocity_1e5_m_per_s": 4.07, "resistivity_times_mean_free_path_1e-16_ohm_m2": 12.7, "lowest_plasma_frequency_eV": 3.68, "highest_plasma_frequency_eV": 4.27, "resistivity_times_mean_free_path_along_best_axis_1e-16_ohm_m2": 11.6, "resistivity_times_mean_free_path_along_worst_axis_1e-16_ohm_m2": 15.6}, "ground_state": {"method": "r²SCAN", "program": "dft", "energy_above_hull_meV_per_atom": 0, "magnetic_order": "none"}, "notes_on_the_results": {"notes": ["The plasma frequency is 4.27 eV in the ab plane and 3.68 along c, with a root mean square of 4.08. On their own k-mesh, these sums have 0.72 states per eV and atom at the Fermi level.", "The resistivity times λ is 11.6 × 10⁻¹⁶ Ω m² in the ab plane and 15.6 along c, with a harmonic mean of 12.7."]}, "run_times": {"this_property": ["r²SCAN single point with band energies (10 atoms, 288 k-points, bands at 56 k-points): 17 s on 4 vCPUs (AMD EPYC).", "r²SCAN single point with band energies, 6 runs (10 atoms, 288 k-points): from 10 s (bands at 128 k-points) to 21 s (bands at 320 k-points) on 16 vCPUs (AMD EPYC), summing to 92 s.", "BoltzTraP2, band interpolation and Boltzmann transport, 4 runs (10 atoms, 9 bands): from 6 s (128 irreducible k-points) to 10 s (720 irreducible k-points) on 4 vCPUs (AMD EPYC), summing to 29 s.", "Together these used 28 vCPU-minutes."]}}